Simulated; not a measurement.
{"material": "amorphous SiO₂/largely crystalline HfO₂ with an oxide layer of 50% Ba and 50% Mg, at 10.9×10¹⁴ cations/cm²", "family": "thinner and thicker dipole layers between amorphous silica and largely crystalline hafnia", "design": {"dopant": "Ba", "codopant": "Mg", "share": 50, "cations": 12}, "added_cations_1e14_per_cm2": {"Ba": 5.44, "Mg": 5.44}, "method": "Learned potentials made this structure. NEP89 quenched the two films, and PET-MAD relaxed them, and then, with every mass set to 25 u, melted the middle of the stack at 5000 K, held it at 3200 K for 4.5 ps, cooled it to 1400 K in 9 ps and then to 100 K, and relaxed it. r²SCAN at 500 eV (PAW, Γ point, dipole correction) then relaxed it for up to 12 steps, towards 0.12 eV/Å. Atoms tagged 0 stayed where the potentials put them, and those tagged 2 moved as one body. The undoped stacks' and crystalline oxides' values were calculated beforehand in the DFT code, with the same PAW files. A threshold shift is the vacuum step of a blank, which is the same stack with a layer of HfO₂, less this stack's. The blank's layer has as many cations as this one. What HSE06 adds to the blank is taken from a blank with eight. No cell was tested for whether bonds still join the silica to the hafnia.", "check_against_measurements": "At this dose the method failed its check. With La, Al and Y, mean shifts from the blank were 0.37 V off, where predicting no shift gives 0.29, though the three came out in the measured order. From the stack with no layer, which wasn't the check's zero, they were 0.20 V off. The measured values were interpolated or scaled from other doses, and the other elements and quantities are unchecked at this one. No measured shift was compared for Ba. Measured with Mg alone, in other stacks: −0.2 V (Ritzenthaler et al., ICICDT 2015) and −0.5 V (Sato et al., VLSI Symposium 2008), both at unknown doses.", "limits": "There is no silicon channel, gate metal or fixed charge, and the layer was put at the interface by hand. The potentials have no explicit long-range electrostatics. PET-MAD's energies favour large dipoles more than r²SCAN's do, so it probably exaggerates differences between layers. The slab's free faces can set its gap. The melt's height is fixed by an assumed volume for each oxide, which the added thickness mostly repeats.", "note": "This is one small glass. Its step scatters from glass to glass by 0.6 to 1.2 V, depending on the layer, so only the mean of many is a prediction. A state's shares are as the DFT code divides it among the atoms, and another division would give other shares.", "zero_of_the_shifts": "The blank only adds HfO₂ to HfO₂, which should shift nothing, yet its vacuum step lies 0.41 ± 0.05 V from that of the stack with no layer, for an unknown cause. So the zero of these shifts is unsure by about that much, and those from the blank were mostly more negative than the measured ones.", "threshold_shift_of_all_cells_V": {"mean": -1.386, "standard_error": 0.094, "cells": 127, "mean_from_the_stack_with_no_layer": -0.976}, "r2SCAN": {"vacuum_step_hafnia_less_silica_eV": -0.447, "slab_gap_eV": 4.158, "highest_filled_state_shares": {"O": 0.95, "Si": 0.05, "Hf": 0.0, "Mg": 0.0, "Ba": 0.01}, "lowest_empty_state_shares": {"O": 0.64, "Si": 0.2, "Hf": 0.07, "Mg": 0.04, "Ba": 0.06}, "threshold_shift_V": -1.331, "largest_force_left_eV_per_angstrom": 0.097, "dopants": {"Ba": {"effective_coordination_number": 5.63, "oxygen_bond_angstrom": 2.728, "share_of_its_oxygens_on_Si": 0.75, "share_of_its_oxygens_on_Hf": 0.29}, "Mg": {"effective_coordination_number": 4.71, "oxygen_bond_angstrom": 2.042, "share_of_its_oxygens_on_Si": 0.64, "share_of_its_oxygens_on_Hf": 0.44}}, "Si_O_Si_bridges": 37, "oxygens_on_one_Si": 22, "O_O_bonds": 0}, "structure_from_the_learned_potentials": {"cell_angstrom": [10.5, 10.5, 30.0], "elements": "O O O Si O O Si Si O O O O O O Si O O Si Si O O O Si O O Si Si Si Si O O O Si Si O O O O O O O O O Si O Si O O O O O O Si Si Si O Si O Si O Si O O Si O Si Si O O O O O O O Hf O O O Hf O O O Hf O O O O Hf Hf Hf O Hf Hf Hf O Hf Hf O Hf O Hf Hf O O O Hf Hf O O O O O Hf O O O Hf O O O Hf Hf O Hf O Hf Hf O O O O O O O O O Hf O O O O O O O Mg O O Ba Ba Ba O O O Mg Ba O Mg O Mg O Ba O Mg Ba O O O Mg", "tags": "001010111011001110000110000011110101011110001100110011000111111100001100212122211211121222112121112111212212211112122212222121111112221122221212111111111111111111111111", "positions_angstrom": [[1.993, 1.491, 8.847], [4.124, 2.274, 7.45], [9.712, 8.576, 12.286], [9.264, 4.665, 5.926], [0.495, 8.339, 9.973], [5.684, 2.677, 5.418], [4.805, 9.69, 9.503], [2.475, 3.139, 11.326], [0.848, 3.122, 11.416], [8.797, 4.752, 7.48], [9.286, 2.632, 16.16], [1.206, 5.876, 9.708], [2.145, 7.383, 7.91], [10.11, 0.345, 8.602], [6.166, 2.532, 13.596], [6.707, 1.953, 12.028], [3.249, 3.422, 9.857], [0.971, 0.713, 7.839], [4.201, 2.12, 5.844], [4.209, 0.537, 5.482], [8.827, 8.846, 5.935], [2.935, 1.616, 11.808], [8.581, 0.76, 8.974], [0.707, 1.694, 6.557], [6.186, 9.282, 5.915], [2.077, 8.446, 6.677], [9.853, 7.606, 6.245], [4.667, 9.713, 6.303], [1.308, 9.934, 16.444], [5.471, 3.994, 13.37], [7.554, 2.973, 14.31], [7.096, 4.608, 9.592], [0.854, 7.152, 8.875], [8.884, 2.125, 14.661], [7.365, 2.613, 7.549], [5.293, 1.414, 14.282], [4.688, 10.034, 7.891], [5.444, 8.25, 9.767], [1.147, 10.121, 11.773], [10.095, 2.365, 13.56], [4.157, 6.375, 13.607], [10.065, 7.369, 7.871], [2.804, 2.816, 5.271], [7.881, 3.848, 8.467], [3.378, 9.809, 10.362], [6.746, 0.422, 11.309], [1.689, 9.894, 7.282], [1.978, 3.761, 7.548], [9.016, 4.298, 11.992], [1.76, 7.579, 12.322], [3.549, 8.567, 6.002], [7.71, 10.076, 7.938], [2.767, 10.468, 11.735], [10.351, 3.712, 12.586], [2.926, 2.761, 8.417], [8.186, 3.61, 5.252], [1.425, 3.113, 6.163], [8.175, 0.224, 10.456], [7.536, 6.545, 15.812], [7.096, 8.04, 16.292], [5.13, 5.316, 14.35], [6.7, 9.657, 12.239], [6.514, 6.196, 14.551], [0.663, 8.516, 11.59], [9.304, 6.249, 5.509], [7.235, 2.443, 5.927], [7.643, 9.903, 6.328], [7.726, 0.898, 5.636], [8.6, 2.454, 9.391], [2.963, 4.34, 12.228], [0.268, 4.088, 5.592], [0.856, 7.983, 5.694], [8.351, 4.805, 24.695], [6.924, 8.036, 20.395], [1.807, 3.052, 24.319], [1.752, 4.751, 20.959], [8.349, 1.306, 24.691], [0.335, 10.054, 22.934], [9.722, 8.303, 23.22], [4.365, 1.451, 21.056], [4.115, 10.48, 18.918], [0.333, 3.055, 22.932], [3.459, 4.386, 17.459], [6.698, 10.194, 18.908], [7.515, 4.547, 19.635], [3.058, 10.06, 22.736], [3.866, 8.262, 20.916], [1.808, 10.054, 24.321], [1.808, 6.552, 24.315], [7.058, 6.553, 24.323], [9.507, 1.253, 21.164], [2.994, 3.15, 20.5], [4.474, 8.305, 23.218], [0.049, 8.308, 19.201], [3.102, 8.305, 24.687], [7.901, 9.919, 20.558], [8.105, 6.487, 20.607], [4.261, 2.995, 18.722], [7.054, 3.053, 24.32], [7.216, 5.408, 16.936], [5.576, 1.388, 19.21], [0.317, 4.982, 19.477], [0.659, 1.304, 24.747], [4.551, 4.723, 15.768], [3.102, 4.803, 24.686], [9.721, 1.304, 23.22], [8.384, 2.904, 20.674], [5.91, 8.307, 24.748], [5.584, 3.052, 22.93], [1.361, 6.771, 19.519], [9.328, 10.022, 19.183], [9.67, 2.887, 19.057], [3.064, 10.271, 20.573], [3.06, 6.555, 22.732], [1.639, 6.788, 15.069], [5.586, 6.555, 22.933], [4.469, 1.303, 23.22], [0.661, 4.806, 24.745], [9.342, 6.593, 19.09], [8.309, 10.054, 22.736], [7.057, 10.054, 24.32], [9.72, 4.804, 23.22], [8.352, 8.304, 24.693], [8.133, 3.867, 17.72], [0.661, 8.301, 24.746], [3.093, 6.344, 20.591], [0.35, 5.466, 15.556], [6.994, 1.446, 20.692], [0.419, 8.837, 17.293], [10.171, 4.777, 17.437], [9.527, 4.78, 21.12], [8.308, 6.554, 22.737], [0.336, 6.553, 22.926], [5.91, 4.803, 24.744], [2.847, 9.52, 16.063], [4.315, 4.805, 21.109], [4.473, 4.803, 23.215], [5.908, 1.303, 24.746], [3.055, 3.049, 22.732], [3.1, 1.305, 24.695], [1.337, 9.57, 19.969], [8.306, 3.057, 22.736], [9.408, 8.24, 21.088], [5.588, 10.055, 22.927], [7.715, 3.394, 11.052], [5.637, 0.479, 10.125], [1.867, 3.965, 16.134], [5.187, 8.185, 18.291], [3.634, 6.275, 10.444], [8.344, 10.337, 16.915], [8.558, 0.562, 14.467], [1.826, 3.737, 18.714], [1.883, 1.516, 20.475], [9.934, 10.152, 13.451], [7.937, 7.752, 10.551], [9.08, 6.392, 15.351], [2.249, 5.858, 13.33], [0.563, 4.745, 13.636], [0.578, 2.845, 17.295], [0.715, 9.941, 14.872], [5.494, 9.04, 14.278], [6.932, 2.311, 17.925], [2.131, 8.575, 14.301], [2.788, 1.743, 14.658], [3.731, 5.956, 18.615], [3.313, 9.873, 13.127], [1.068, 0.91, 17.129], [0.255, 0.87, 19.689]]}, "structure_after_r2SCAN": {"cell_angstrom": [10.5, 10.5, 30.0], "elements": "O O O Si O O Si Si O O O O O O Si O O Si Si O O O Si O O Si Si Si Si O O O Si Si O O O O O O O O O Si O Si O O O O O O Si Si Si O Si O Si O Si O O Si O Si Si O O O O O O O Hf O O O Hf O O O Hf O O O O Hf Hf Hf O Hf Hf Hf O Hf Hf O Hf O Hf Hf O O O Hf Hf O O O O O Hf O O O Hf O O O Hf Hf O Hf O Hf Hf O O O O O O O O O Hf O O O O O O O Mg O O Ba Ba Ba O O O Mg Ba O Mg O Mg O Ba O Mg Ba O O O Mg", "tags": "001010111011001110000110000011110101011110001100110011000111111100001100212122211211121222112121112111212212211112122212222121111112221122221212111111111111111111111111", "positions_angstrom": [[1.993, 1.491, 8.847], [4.124, 2.274, 7.45], [9.93, 8.466, 12.308], [9.264, 4.665, 5.926], [0.649, 8.396, 9.912], [5.684, 2.677, 5.418], [4.909, 9.627, 9.472], [2.616, 3.139, 11.232], [1.002, 3.271, 11.179], [8.797, 4.752, 7.48], [9.778, 2.657, 15.869], [1.188, 5.873, 9.714], [2.145, 7.383, 7.91], [10.11, 0.345, 8.602], [6.442, 2.533, 13.478], [6.945, 1.812, 12.016], [3.378, 3.46, 9.79], [0.971, 0.713, 7.839], [4.201, 2.12, 5.844], [4.209, 0.537, 5.482], [8.827, 8.846, 5.935], [2.996, 1.587, 11.631], [8.583, 0.694, 8.989], [0.707, 1.694, 6.557], [6.186, 9.282, 5.915], [2.077, 8.446, 6.677], [9.853, 7.606, 6.245], [4.667, 9.713, 6.303], [1.721, 9.924, 16.226], [5.943, 4.004, 12.948], [7.792, 2.96, 14.271], [7.1, 4.596, 9.608], [0.854, 7.152, 8.875], [9.176, 2.144, 14.455], [7.365, 2.613, 7.549], [5.45, 1.58, 14.244], [4.688, 10.034, 7.891], [5.503, 8.175, 9.739], [1.279, 10.078, 11.751], [10.25, 2.445, 13.244], [4.602, 6.345, 13.15], [10.065, 7.369, 7.871], [2.804, 2.816, 5.271], [7.881, 3.848, 8.467], [3.433, 9.775, 10.225], [6.905, 0.266, 11.321], [1.689, 9.894, 7.282], [1.978, 3.761, 7.548], [9.131, 4.444, 11.823], [2.012, 7.568, 12.173], [3.549, 8.567, 6.002], [7.71, 10.076, 7.938], [2.895, 10.444, 11.598], [10.504, 3.84, 12.348], [2.926, 2.761, 8.417], [8.186, 3.61, 5.252], [1.425, 3.113, 6.163], [8.306, 0.112, 10.478], [7.937, 6.487, 15.45], [7.443, 7.954, 15.937], [5.554, 5.314, 13.942], [6.818, 9.554, 12.322], [6.996, 6.13, 14.114], [0.826, 8.453, 11.512], [9.304, 6.249, 5.509], [7.235, 2.443, 5.927], [7.643, 9.903, 6.328], [7.726, 0.898, 5.636], [8.57, 2.408, 9.406], [3.204, 4.17, 12.271], [0.268, 4.088, 5.592], [0.856, 7.983, 5.694], [8.997, 4.69, 24.357], [7.566, 7.953, 20.101], [2.453, 2.937, 23.981], [2.365, 4.626, 20.626], [8.995, 1.191, 24.353], [0.982, 9.938, 22.596], [10.368, 8.188, 22.882], [5.001, 1.341, 20.698], [4.73, 10.356, 18.555], [0.98, 2.94, 22.594], [3.983, 4.29, 17.116], [7.322, 10.095, 18.568], [8.086, 4.49, 19.345], [3.704, 9.945, 22.398], [4.495, 8.142, 20.572], [2.454, 9.938, 23.983], [2.454, 6.437, 23.977], [7.704, 6.438, 23.985], [10.146, 1.163, 20.801], [3.609, 3.032, 20.157], [5.12, 8.19, 22.88], [0.658, 8.208, 18.948], [3.748, 8.19, 24.349], [8.529, 9.853, 20.239], [8.711, 6.376, 20.308], [4.818, 2.878, 18.34], [7.7, 2.937, 23.982], [7.656, 5.343, 16.574], [6.182, 1.275, 18.864], [0.909, 4.904, 19.169], [1.305, 1.189, 24.409], [4.988, 4.729, 15.352], [3.748, 4.687, 24.348], [10.368, 1.188, 22.882], [9.009, 2.788, 20.35], [6.557, 8.192, 24.41], [6.23, 2.937, 22.592], [1.97, 6.668, 19.22], [9.937, 9.916, 18.875], [10.24, 2.847, 18.711], [3.7, 10.16, 20.233], [3.706, 6.44, 22.394], [2.102, 6.78, 14.857], [6.232, 6.44, 22.595], [5.115, 1.187, 22.882], [1.307, 4.691, 24.407], [9.934, 6.512, 18.789], [8.956, 9.938, 22.398], [7.703, 9.938, 23.982], [10.366, 4.689, 22.882], [8.998, 8.188, 24.355], [8.624, 3.846, 17.425], [1.307, 8.185, 24.408], [3.696, 6.221, 20.274], [0.766, 5.484, 15.314], [7.614, 1.348, 20.346], [0.932, 8.719, 17.005], [10.664, 4.769, 17.15], [10.139, 4.676, 20.79], [8.954, 6.438, 22.399], [0.982, 6.438, 22.588], [6.556, 4.688, 24.406], [3.235, 9.571, 15.763], [4.936, 4.691, 20.759], [5.119, 4.688, 22.878], [6.554, 1.188, 24.408], [3.701, 2.934, 22.395], [3.746, 1.19, 24.358], [1.993, 9.469, 19.595], [8.952, 2.942, 22.398], [10.054, 8.137, 20.776], [6.234, 9.939, 22.589], [7.754, 3.396, 11.06], [5.756, 0.361, 10.175], [2.307, 3.949, 15.8], [5.845, 8.013, 18.104], [3.749, 6.306, 10.194], [8.979, 10.024, 16.572], [8.849, 0.584, 14.257], [2.389, 3.652, 18.358], [2.51, 1.403, 20.132], [10.232, 10.205, 13.22], [7.809, 7.204, 11.457], [9.499, 6.423, 15.043], [2.643, 5.848, 13.149], [0.793, 4.816, 13.392], [1.027, 2.826, 17.017], [0.997, 9.997, 14.714], [5.609, 9.426, 14.49], [7.493, 2.257, 17.608], [2.401, 8.59, 14.054], [2.934, 1.868, 14.354], [4.306, 5.82, 18.276], [3.551, 9.912, 12.957], [1.453, 0.842, 17.018], [0.902, 0.784, 19.24]]}, "run_times": ["melt and quench of 2 cells with the learned potential PET-MAD, 64 runs (168 atoms): 2,081 to 5,093 s each on 4 vCPUs (AMD EPYC, Intel Xeon).", "r²SCAN relaxation, 127 runs (168 atoms): 87 to 958 s each on 16 vCPUs (AMD EPYC, Intel Xeon).", "HSE06 single point, 4 runs (168 atoms): 447 to 773 s each on 16 vCPUs (AMD EPYC, Intel Xeon)."]}